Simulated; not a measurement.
{"material": "amorphous SiO₂/largely crystalline HfO₂ with an oxide layer of 75% Ta and 25% Gd", "family": "dipole layers between amorphous silica and largely crystalline hafnia", "design": {"dopant": "Gd", "codopant": "Ta", "share": 75}, "added_cations_1e14_per_cm2": {"Gd": 1.81, "Ta": 5.44}, "method": "Learned potentials made this structure. NEP89 quenched the two films, and PET-MAD relaxed them, and then, with every mass set to 25 u, melted the middle of the stack at 5000 K, held it at 3200 K for 4.5 ps, cooled it to 1400 K in 9 ps and then to 100 K, and relaxed it. r²SCAN in VASP at 420 eV (PAW, Γ point, dipole correction) then relaxed it for up to 12 steps, towards 0.12 eV/Å. Atoms tagged 0 stayed where the potentials put them, and those tagged 2 moved as one body. A threshold shift is the vacuum step of a blank, which is the same stack with a layer of HfO₂, less this stack's. The learned potential is poor for open 4f shells, so it melted Y in place of Gd, and only the DFT relaxation tells the two apart. There Gd is trivalent, with its 4f electrons held in the core, so their levels are left out of the gap. Our DFT code has no PAW file of Eu, Gd or Yb with 4f in the core, so VASP calculated these cells. The undoped ones are our DFT code's.", "check_against_measurements": "This method missed its check: for six elements, differences between mean shifts were 0.32 V off, where 0.25 was allowed and predicting no change gives 0.44. That supports a large change's direction, and not its size. The other quantities are unchecked. Measured with Gd alone, in other stacks: about −0.35 V from a cap of unknown dose, though +0.11 V without the gate's silicon overlayer (Caraveo-Frescas et al., Applied Physics Letters, 2012).", "limits": "There is no silicon channel, gate metal or fixed charge, and the layer was put at the interface by hand. The potentials have no explicit long-range electrostatics. PET-MAD's energies favour large dipoles more than r²SCAN's do, so it probably exaggerates differences between layers. The slab's free faces can set its gap. The melt's height is fixed by an assumed volume for each oxide, which the added thickness mostly repeats.", "note": "This is one small glass. Its step scatters from glass to glass by 0.6 to 1.2 V, depending on the layer, so only the mean of many is a prediction. A state's shares are of its weight inside VASP's PAW spheres, and another division would give other shares.", "zero_of_the_shifts": "The blank only adds HfO₂ to HfO₂, which should shift nothing, yet its vacuum step lies 0.26 ± 0.05 V from that of the stack with no layer, for an unknown cause. So the zero of these shifts is unsure by about that much, and those from the blank were mostly more negative than the measured ones. This layer's mean shift is negative from the blank and positive from the stack with no layer, so the calculation doesn't show which way it moves a threshold.", "threshold_shift_of_all_cells_V": {"mean": -0.2, "standard_error": 0.069, "cells": 125, "mean_from_the_stack_with_no_layer": 0.067}, "r2SCAN": {"vacuum_step_hafnia_less_silica_eV": -0.457, "slab_gap_eV": 3.514, "highest_filled_state_shares": {"Si": 0.0, "O": 0.93, "Hf": 0.06, "Ta": 0.01, "Gd": 0.0}, "lowest_empty_state_shares": {"Si": 0.0, "O": 0.14, "Hf": 0.14, "Ta": 0.7, "Gd": 0.02}, "threshold_shift_V": -1.051, "largest_force_left_eV_per_angstrom": 1.234, "dopants": {"Gd": {"effective_coordination_number": 6.13, "oxygen_bond_angstrom": 2.362, "share_of_its_oxygens_on_Si": 0.38, "share_of_its_oxygens_on_Hf": 0.69}, "Ta": {"effective_coordination_number": 5.05, "oxygen_bond_angstrom": 1.949, "share_of_its_oxygens_on_Si": 0.22, "share_of_its_oxygens_on_Hf": 0.63}}, "Si_O_Si_bridges": 44, "oxygens_on_one_Si": 8, "O_O_bonds": 0}, "structure_from_the_learned_potentials": {"cell_angstrom": [10.5, 10.5, 30.0], "elements": "Si O O O O O O Si O Si O O Si O Si Si O O O O O O O Si O Si Si Si O Si O O Si O Si O O O Si Si O O O O O O Si Si O O O O O O Si Si O O O O O Si Si O O O O Si O Si O Si O Hf Hf O Hf Hf Hf O O Hf Hf O O Hf Hf O Hf O O O O O O O Hf O Hf Hf O O O Hf O O O O O O Hf O O Hf O O O Hf O O O Hf O O O Hf O Hf O O O O O O O Hf Hf O Hf Hf O O O O O O O O O O Ta Gd Ta O O O Ta Ta O Ta O O O O O O O Gd Ta O", "tags": "00010101010100010110011010101001110000010110100111100011001011001011111012222121222122121121212221111221221122111111122222211221112121211221211111111111111111111111111111", "positions_angstrom": [[4.192, 7.309, 6.478], [10.113, 2.678, 7.154], [5.676, 0.878, 5.356], [4.216, 3.928, 13.076], [7.445, 2.252, 6.861], [3.885, 6.315, 15.481], [2.158, 2.069, 6.632], [7.202, 0.757, 14.676], [2.629, 6.923, 6.25], [1.172, 2.194, 12.836], [1.363, 6.406, 8.579], [2.382, 7.498, 10.697], [7.486, 5.762, 8.812], [6.693, 7.176, 8.699], [5.198, 10.013, 6.175], [8.194, 0.311, 9.962], [8.448, 8.192, 6.611], [7.599, 5.41, 10.365], [8.226, 7.671, 11.735], [10.499, 6.681, 6.211], [5.989, 3.708, 5.488], [3.76, 3.138, 10.471], [10.443, 8.005, 10.487], [3.377, 1.341, 7.428], [10.056, 8.967, 13.132], [1.363, 6.176, 6.951], [10.109, 10.31, 14.112], [5.959, 2.256, 6.238], [6.853, 0.386, 13.12], [1.162, 3.162, 7.314], [6.44, 9.789, 7.196], [8.983, 5.203, 12.497], [1.04, 6.847, 10.115], [9.135, 10.254, 11.17], [8.837, 1.728, 7.459], [5.156, 6.067, 6.118], [8.263, 9.516, 9.014], [6.666, 4.734, 7.858], [5.213, 7.354, 9.316], [0.088, 5.212, 12.468], [4.788, 8.552, 5.572], [6.258, 2.837, 11.643], [4.569, 5.999, 10.036], [4.737, 2.256, 7.338], [6.699, 0.53, 10.549], [1.644, 3.34, 8.87], [6.424, 5.077, 6.264], [6.157, 1.192, 11.918], [0.702, 2.473, 17.126], [4.54, 1.372, 12.321], [0.592, 3.744, 13.003], [8.926, 6.031, 8.129], [8.643, 1.626, 9.066], [3.774, 10.405, 6.844], [4.623, 3.002, 11.836], [7.823, 6.091, 11.822], [4.245, 7.67, 8.076], [7.83, 5.786, 5.764], [4.893, 8.248, 10.668], [1.404, 4.589, 6.628], [0.562, 6.323, 13.524], [9.476, 8.71, 11.594], [8.938, 6.659, 6.618], [8.978, 0.225, 6.846], [5.212, 7.848, 14.15], [2.813, 1.052, 8.925], [0.635, 5.508, 10.972], [2.447, 2.354, 9.908], [1.641, 1.964, 11.297], [3.84, 7.015, 11.125], [6.53, 5.913, 12.761], [8.029, 9.513, 7.404], [3.712, 6.342, 12.556], [9.662, 1.532, 24.217], [4.414, 9.365, 23.116], [0.915, 7.926, 24.641], [6.163, 1.53, 24.218], [9.821, 0.118, 20.391], [9.662, 6.781, 24.216], [4.544, 1.985, 17.318], [2.664, 8.249, 22.824], [7.912, 9.368, 23.12], [2.663, 6.778, 24.213], [4.693, 5.085, 17.841], [0.91, 5.486, 24.583], [0.913, 4.115, 23.115], [9.359, 6.05, 20.516], [7.908, 5.488, 24.59], [4.965, 10.434, 17.392], [0.718, 6.544, 20.931], [7.914, 2.68, 24.643], [9.65, 7.797, 15.903], [6.163, 3.001, 22.828], [5.45, 7.133, 19.57], [7.914, 7.93, 24.644], [4.412, 7.927, 24.642], [7.911, 4.118, 23.118], [1.151, 1.177, 19.42], [6.065, 6.589, 17.59], [7.987, 3.432, 19.138], [8.127, 9.664, 20.854], [2.663, 2.998, 22.823], [4.411, 2.677, 24.642], [2.796, 5.754, 17.172], [7.908, 0.239, 24.592], [9.651, 0.279, 22.632], [2.85, 3.899, 16.06], [7.67, 7.078, 20.885], [0.915, 2.677, 24.641], [2.658, 0.274, 22.631], [2.329, 5.556, 20.464], [7.329, 5.433, 18.804], [4.449, 9.412, 20.995], [4.319, 3.194, 18.939], [3.63, 1.875, 20.205], [1.022, 5.66, 15.962], [0.609, 9.837, 15.292], [0.913, 9.365, 23.115], [9.662, 8.253, 22.828], [6.158, 0.278, 22.632], [0.91, 0.236, 24.585], [4.413, 4.116, 23.115], [2.66, 5.524, 22.631], [8.035, 4.42, 21.021], [6.11, 3.313, 19.736], [6.163, 6.778, 24.217], [6.157, 5.527, 22.63], [6.315, 8.855, 20.247], [3.146, 10.146, 18.456], [2.302, 4.098, 18.73], [4.413, 0.236, 24.588], [9.838, 7.081, 18.761], [6.164, 8.251, 22.829], [6.08, 10.317, 18.969], [9.65, 5.528, 22.631], [6.197, 5.501, 20.53], [2.863, 0.097, 20.422], [9.662, 3.002, 22.828], [2.663, 1.529, 24.215], [0.935, 3.651, 15.488], [4.412, 5.485, 24.586], [9.972, 9.895, 18.31], [9.345, 2.019, 19.778], [1.054, 3.822, 20.904], [9.838, 4.418, 18.966], [2.33, 8.252, 14.033], [6.219, 0.15, 15.779], [2.658, 6.659, 18.909], [2.085, 2.255, 14.198], [0.052, 1.091, 13.211], [9.168, 8.297, 17.655], [4.283, 2.618, 15.067], [0.667, 3.04, 19.205], [7.38, 8.214, 18.066], [8.724, 0.214, 14.862], [7.634, 3.095, 17.214], [4.997, 5.885, 13.889], [3.791, 8.421, 15.292], [2.127, 7.828, 16.491], [7.6, 4.036, 15.646], [5.667, 4.428, 15.013], [4.907, 8.286, 16.949], [4.266, 4.716, 20.816], [9.395, 3.948, 15.176], [0.984, 9.688, 20.98], [3.477, 10.264, 15.767], [7.344, 5.849, 16.192], [1.471, 0.206, 17.191], [0.867, 7.496, 15.024], [6.962, 2.366, 14.71]]}, "structure_after_r2SCAN": {"cell_angstrom": [10.5, 10.5, 30.0], "elements": "Si O O O O O O Si O Si O O Si O Si Si O O O O O O O Si O Si Si Si O Si O O Si O Si O O O Si Si O O O O O O Si Si O O O O O O Si Si O O O O O Si Si O O O O Si O Si O Si O Hf Hf O Hf Hf Hf O O Hf Hf O O Hf Hf O Hf O O O O O O O Hf O Hf Hf O O O Hf O O O O O O Hf O O Hf O O O Hf O O O Hf O O O Hf O Hf O O O O O O O Hf Hf O Hf Hf O O O O O O O O O O Ta Gd Ta O O O Ta Ta O Ta O O O O O O O Gd Ta O", "tags": "00010101010100010110011010101001110000010110100111100011001011001011111012222121222122121121212221111221221122111111122222211221112121211221211111111111111111111111111111", "positions_angstrom": [[4.192, 7.309, 6.478], [10.113, 2.678, 7.154], [5.676, 0.878, 5.356], [4.283, 3.964, 13.0], [7.445, 2.252, 6.861], [4.499, 6.429, 15.569], [2.158, 2.069, 6.632], [7.626, 1.036, 14.46], [2.629, 6.923, 6.25], [1.229, 2.179, 12.795], [1.363, 6.406, 8.579], [2.431, 7.339, 10.798], [7.486, 5.762, 8.812], [6.693, 7.176, 8.699], [5.198, 10.013, 6.175], [8.217, 0.309, 9.954], [8.448, 8.192, 6.611], [7.739, 5.38, 10.337], [8.368, 7.665, 11.659], [10.499, 6.681, 6.211], [5.989, 3.708, 5.488], [3.784, 3.164, 10.407], [10.561, 8.071, 10.397], [3.377, 1.341, 7.428], [10.238, 8.948, 13.024], [1.363, 6.176, 6.951], [10.284, 10.252, 14.032], [5.959, 2.256, 6.238], [7.019, 0.56, 13.014], [1.162, 3.162, 7.314], [6.44, 9.789, 7.196], [9.062, 5.236, 12.598], [1.08, 6.826, 10.115], [9.179, 10.263, 11.143], [8.837, 1.728, 7.459], [5.156, 6.067, 6.118], [8.263, 9.516, 9.014], [6.666, 4.734, 7.858], [5.213, 7.354, 9.316], [0.171, 5.212, 12.457], [4.788, 8.552, 5.572], [6.296, 2.89, 11.499], [4.641, 5.978, 10.053], [4.737, 2.256, 7.338], [6.703, 0.52, 10.485], [1.644, 3.34, 8.87], [6.424, 5.077, 6.264], [6.222, 1.26, 11.825], [1.042, 2.622, 16.944], [4.623, 1.424, 12.272], [0.67, 3.731, 12.963], [8.926, 6.031, 8.129], [8.643, 1.626, 9.066], [3.774, 10.405, 6.844], [4.673, 3.058, 11.753], [7.968, 6.095, 11.771], [4.245, 7.67, 8.076], [7.83, 5.786, 5.764], [4.897, 8.242, 10.669], [1.404, 4.589, 6.628], [0.82, 6.324, 13.403], [9.592, 8.729, 11.522], [8.938, 6.659, 6.618], [8.978, 0.225, 6.846], [5.449, 7.879, 13.929], [2.813, 1.052, 8.925], [0.547, 5.49, 10.906], [2.469, 2.362, 9.887], [1.688, 1.953, 11.262], [3.931, 6.964, 11.2], [6.635, 5.897, 12.62], [8.029, 9.513, 7.404], [3.913, 6.306, 12.637], [10.093, 1.631, 23.913], [4.845, 9.464, 22.812], [1.346, 8.025, 24.337], [6.594, 1.629, 23.914], [10.232, 0.246, 20.13], [10.093, 6.88, 23.912], [4.596, 2.07, 17.199], [3.095, 8.348, 22.52], [8.343, 9.467, 22.816], [3.095, 6.877, 23.909], [5.064, 5.152, 17.695], [1.341, 5.585, 24.279], [1.344, 4.214, 22.811], [9.782, 6.158, 20.26], [8.339, 5.587, 24.286], [5.317, 10.595, 17.189], [1.138, 6.676, 20.647], [8.345, 2.779, 24.34], [9.961, 7.78, 15.721], [6.594, 3.1, 22.524], [5.83, 7.241, 19.314], [8.345, 8.029, 24.34], [4.844, 8.026, 24.338], [8.343, 4.217, 22.814], [1.545, 1.304, 19.215], [6.328, 6.714, 17.282], [8.363, 3.574, 18.8], [8.553, 9.756, 20.555], [3.094, 3.097, 22.519], [4.842, 2.776, 24.338], [3.173, 5.824, 17.033], [8.339, 0.338, 24.288], [10.082, 0.378, 22.329], [3.17, 4.023, 15.79], [8.075, 7.165, 20.56], [1.347, 2.776, 24.337], [3.09, 0.373, 22.327], [2.742, 5.692, 20.236], [7.667, 5.543, 18.408], [4.875, 9.507, 20.703], [4.683, 3.312, 18.797], [4.036, 1.942, 20.015], [1.463, 5.815, 15.821], [0.872, 9.843, 15.149], [1.345, 9.464, 22.812], [10.093, 8.352, 22.524], [6.589, 0.377, 22.328], [1.341, 0.335, 24.281], [4.844, 4.215, 22.811], [3.091, 5.623, 22.327], [8.442, 4.54, 20.695], [6.53, 3.41, 19.453], [6.594, 6.877, 23.913], [6.588, 5.626, 22.326], [6.746, 8.948, 19.94], [3.536, 10.235, 18.201], [2.681, 4.236, 18.516], [4.845, 0.334, 24.284], [10.195, 7.238, 18.535], [6.595, 8.35, 22.525], [6.49, 10.464, 18.693], [10.082, 5.627, 22.327], [6.609, 5.611, 20.212], [3.276, 0.166, 20.174], [10.094, 3.102, 22.524], [3.094, 1.628, 23.911], [1.256, 3.809, 15.324], [4.844, 5.584, 24.282], [10.35, 10.039, 18.069], [9.72, 2.151, 19.478], [1.443, 3.977, 20.656], [10.211, 4.565, 18.709], [2.635, 8.299, 13.832], [6.427, 0.954, 15.556], [3.106, 6.812, 18.697], [2.168, 2.225, 14.128], [0.129, 1.062, 13.145], [9.506, 8.445, 17.428], [4.405, 2.38, 14.938], [1.021, 3.157, 18.974], [7.715, 8.302, 17.841], [8.884, 0.078, 14.78], [7.866, 3.195, 16.905], [5.266, 5.742, 13.88], [4.133, 8.536, 15.067], [2.543, 7.944, 16.286], [7.964, 4.179, 15.363], [5.975, 4.065, 14.715], [5.37, 8.594, 16.669], [4.683, 4.79, 20.545], [9.819, 4.461, 15.27], [1.386, 9.789, 20.695], [3.863, 10.44, 15.448], [7.273, 6.028, 15.642], [1.846, 0.36, 16.976], [1.206, 7.54, 14.875], [8.156, 2.553, 14.2]]}, "run_times": ["melt and quench of 2 cells with the learned potential PET-MAD, 64 runs (170 atoms): 2,797 to 6,468 s each on 4 vCPUs (AMD EPYC, Intel Xeon).", "r²SCAN relaxation in VASP, 127 runs (170 atoms): 1,144 to 11,300 s each on 16 vCPUs (AMD EPYC, Intel Xeon).", "HSE06 single point in VASP, 4 runs (170 atoms): 1,618 to 2,633 s each on 16 vCPUs (AMD EPYC)."]}